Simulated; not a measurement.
{"formula": "Ba3SrPu2O9", "space_group": "C2/m", "property": "effective masses", "method": {"name": "r²SCAN without spin–orbit coupling or phonons, as the bare bands' conductivity masses, averaged over each edge's carriers at 300 K", "program": "The DFT code and BoltzTraP2 26.3.1"}, "notes": ["A carrier's mass is the harmonic mean over directions.", "The distance to the next band is the least at one k-point, among the states within 0.1 eV of the edge.", "A density-of-states mass is that of one band with both spins which would hold as many carriers.", "The moments are held in their order, which a real crystal may have lost at 300 K. Another order, even of nearly the same energy, can halve or double a heavy mass.", "Values are capped at 50 mₑ. A heavier mass is only rough, and the interpolation's noise can make it far too light.", "In reality an actinide's 5f bands are much changed by spin–orbit coupling and by correlation, which are left out, so the figures for any edge that is made of them are only a rough guide.", "Coordinates of k are in the reciprocal axes of the conventional cell.", "The remaining notes are on the crystal's structure and ground state.", "A partly filled 5f shell has several states in r²SCAN, and a calculation can end in one that is up to 0.1 eV per atom above the lowest, with another gap and another ranking of the magnetic orders. An order of the 5f electrons can distort a crystal far more here than it really does: in our tests it strained a cubic one by 3.5%.", "r²SCAN puts the filled 5f levels of plutonium too high and the empty ones too low, so the real gap may be much wider than r²SCAN's, as it was by 1.5 to 2 eV in our tests of three dioxides.", "With spin–orbit coupling a gap in r²SCAN is usually too narrow, so it needn't be nearer the real one than the gap without.", "r²SCAN can choose the wrong magnetic order, or give one to a crystal that really has none."], "caution": "Some of these results are doubtful; see the notes after them.", "structure": {"cell": {"a": 10.834, "b": 6.199, "c": 7.679, "beta": 90.68}, "sites": [["Ba", "2a", 0, 0, 0], ["Ba", "4i", 0.3269, 0, 0.3429], ["Sr", "2c", 0, 0, 0.5], ["Pu", "4i", 0.3267, 0, 0.8367], ["O", "2b", 0, 0.5, 0], ["O", "4e", 0.25, 0.25, 0], ["O", "4i", 0.1545, 0, 0.72], ["O", "8j", 0.1169, 0.2641, 0.3385]], "relaxed_in": "r²SCAN", "starting_structure": "a calculated one from the Alexandria database"}, "values": {"electron_mass_mₑ": 40, "electron_masses_by_direction_mₑ": {"along b": 30, "at 2° from a": 35, "at 2° from the normal to the ab plane": "over 50"}, "electron_density_of_states_mass_mₑ": 10, "effective_density_of_conduction_states_at_300_K_per_cm3": 8.5e+20, "conduction_bottom_at": "zone-boundary point k = (0, 0, 0.5)", "distance_to_the_next_conduction_band_of_its_spin_eV": 0.01, "distance_to_the_conduction_bottom_of_the_other_spin_eV": 0.38, "hole_mass_mₑ": 3.7, "hole_masses_by_direction_mₑ": {"along b": 2.1, "normal to the ab plane": 3.3, "along a": 26}, "hole_density_of_states_mass_mₑ": 3.7, "effective_density_of_valence_states_at_300_K_per_cm3": 1.8e+20, "valence_top_at": "near k = (0.5, 0, 0)", "distance_to_the_next_valence_band_of_its_spin_eV": 0.03, "distance_to_the_valence_top_of_the_other_spin_eV": 1.09}, "ground_state": {"method": "r²SCAN", "program": "dft", "energy_above_hull_meV_per_atom": 34, "magnetic_order": "ferromagnetic", "kind_of_order_is_decided_in_this_method": false}, "notes_on_the_results": {"notes": ["Electrons, whose edge lies at the zone-boundary point k = (0, 0, 0.5): 29.8 mₑ along b, 35.1 at 2° from a and 75 at 2° from the normal to the ab plane, with a harmonic mean of 39.8. Their density-of-states mass, that of one band with both spins which would hold as many carriers as all their valleys do, is 10.5 mₑ. At the edge's own wavevector, the next band of its spin lies 0.14 eV higher. Among the states within 0.1 eV of the edge, that vertical distance falls to about 0.01 eV. The other spin's edge lies about 0.38 eV higher.", "HSE06 puts the conduction bottom at Γ, so the electrons' masses may differ from these.", "HSE06 puts the valence top at Γ, so the holes' masses may differ from these.", "The gap of these bands, 1.03 eV, is well under HSE06's, 2.64, so their edges may be other states than the real ones, or have other shapes.", "The remaining notes are on the crystal's structure and ground state.", "The crystal's relaxation began in space group P-3m1 with 15 atoms in the primitive cell, and didn't keep that symmetry.", "The ground state's moments on plutonium are the spins alone, without the orbital moments that spin–orbit coupling brings. The real moments on plutonium, and their order, may be quite different, or they may vanish."], "on_the_method": {"known_error": "We have no test on magnets or on bands as narrow as its electrons' and holes', whose masses depend strongly on the functional, and whose real carriers often hop as small polarons."}}, "run_times": {"this_property": ["r²SCAN single point with band energies, 6 runs (15 atoms, 144 k-points, spin-polarised): from 25 s (bands at 1 k-point) to 2.4 min (bands at 320 k-points) on 16 vCPUs, summing to 7.8 min.", "BoltzTraP2, band interpolation and Boltzmann transport (15 atoms, 12 bands, 328 irreducible k-points): 8 s on 4 vCPUs (AMD EPYC).", "Together these used 2.1 vCPU-hours."]}}